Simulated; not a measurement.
{"formula": "Sr2CaPd3Sb4", "space_group": "P-4m2", "property": "band gap", "method": {"name": "HSE06, without phonons or spin–orbit coupling, but for the values that name the coupling", "program": "dft", "known_error": "In our tests HSE06 closed several narrow gaps, of up to 0.3 eV, and an optical one of 0.75 eV. A zero can also be false where the real crystal has a lower symmetry."}, "structure": {"cell": {"a": 4.609, "c": 11.885}, "sites": [["Sr", "2g", 0, 0.5, 0.2656], ["Ca", "1a", 0, 0, 0], ["Pd", "1b", 0.5, 0.5, 0], ["Pd", "2g", 0, 0.5, 0.6186], ["Sb", "1c", 0.5, 0.5, 0.5], ["Sb", "1d", 0, 0, 0.5], ["Sb", "2g", 0, 0.5, 0.843]], "relaxed_in": "r²SCAN+rVV10", "starting_structure": "a calculated one from the Alexandria database"}, "values": {"band_gap_eV": 0.0, "band_gap_with_spin_orbit_eV": 0.0}, "ground_state": {"method": "r²SCAN+rVV10", "program": "dft", "energy_above_hull_meV_per_atom": 89, "band_gap_eV": 0.0, "band_gap_with_spin_orbit_eV": 0.0, "magnetic_order": "none"}, "notes_on_the_results": {"notes": ["When HSE06 is made self-consistent with spin–orbit coupling, there is still no gap."]}, "run_times": {"this_property": ["HSE06 single point with band energies (10 atoms, 64 k-points, bands at 5 k-points): 45 s on 16 vCPUs (AMD EPYC).", "r²SCAN+SOC single point with band energies (10 atoms, 100 k-points, with a search for the band edges over many further k-points): 20 s on 16 vCPUs (AMD EPYC).", "HSE06+SOC single point (10 atoms, 64 k-points): 3.4 min on 16 vCPUs (AMD EPYC).", "r²SCAN single point, 2 runs (10 atoms): 9 s (36 k-points) and 49 s (384 k-points) on 4 vCPUs.", "r²SCAN single point with band energies (10 atoms, 196 k-points, bands at 101 k-points): 17 s on 16 vCPUs (AMD EPYC).", "Together these used 79 vCPU-minutes."]}}